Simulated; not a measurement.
{"formula": "CoF3", "space_group": "I4/mcm", "property": "magnetic ground state among collinear orders", "method": {"name": "r²SCAN+U (U = 2.3 eV on Co)", "program": "dft", "known_error": "On oxides and halides with a U in our tests, it told rightly whether a magnet has a net moment or is an antiferromagnet in 158 of 184, missed measured ordered moments by 0.3 μB on average, and gave an order to 10 of 11 that really have none. Its competing phases and elements may have used one too. Put on one zero, their energies agreed within 0.13 meV per atom in nine of ten, but about one magnetic run in fifty ended in another state."}, "notes": ["The moments are spins alone, and a site's is that within a sphere whose radius is about 0.4 of its atom's shortest bond.", "A label such as F3 counts that element's sites, in the structure's order.", "In our tests on five chlorides and bromides, the gap in r²SCAN with a U was up to 1.5 eV too narrow. We have tested no fluoride, whose gap may be several eV too narrow."], "caution": "Some of these results are doubtful; see the notes after them.", "values": {"magnetic_order": "antiferromagnetic", "kind_of_order_is_decided_in_this_method": true, "net_moment_μB_per_formula_unit": 0.0, "site_moments_μB": {"Co": [3.09, -3.09], "F3": [0.07, -0.07]}, "list_of_orders": [{"order": "the ground state's order (spins opposed in all of the Co–Co pairs at 3.82 Å and all at 3.85 Å)", "energy_meV_per_magnetic_atom": -211}, {"order": "spins opposed in all of the Co–Co pairs at 3.82 Å and half at 3.85 Å", "energy_meV_per_magnetic_atom": -184}, {"order": "spins opposed in all of the Co–Co pairs at 3.82 Å and none at 3.85 Å", "energy_meV_per_magnetic_atom": -150}, {"order": "spins opposed in half of the Co–Co pairs at 3.82 Å and all at 3.85 Å", "energy_meV_per_magnetic_atom": -143}, {"order": "parallel spins", "energy_meV_per_magnetic_atom": 0}]}, "structure": {"cell": {"a": 5.371, "c": 15.316}, "sites": [["Co", "8g", 0, 0.5, 0.125], ["F", "4b", 0, 0.5, 0.25], ["F", "4d", 0, 0.5, 0], ["F", "16l", 0.2424, 0.7424, 0.125]], "relaxed_in": "r²SCAN+U (U = 2.3 eV on Co)", "starting_structure": "a calculated one from the Materials Project"}, "ground_state": {"method": "r²SCAN+U", "program": "dft", "energy_above_hull_meV_per_atom": 18}, "notes_on_the_results": {"notes": ["By their coarse meshes of k-points, the list's energies can be several meV off.", "The crystal lies 18 meV per atom above another structure of this formula, in space group C2/c.", "Spins are opposed in all of the Co–Co pairs at 3.80 Å and in all at 3.83 Å. The spins form alternating (102) layers, 2.2 Å apart. The pairs that F bridges at over 140° are Co–F–Co at 3.80 Å (180°) and 3.83 Å (180°), all opposed.", "This is the lowest state found from 11 collinear starts. The list's distances and energies, per Co, are from rougher runs with fewer k-points, on the structure relaxed from parallel spins. With the two compared states relaxed and with the full k-points, this state lies 216 meV per Co below parallel spins. The list leaves out further states, from −109 up.", "The electrons with a U may settle in several states, and this is the lowest that a search found in this cell."]}}